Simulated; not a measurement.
{"film": "amorphous Ga–Zn oxide (Ga:Zn = 1:2)", "defect": "one added H", "series": "Added H atoms in amorphous Ga–Zn oxide (Ga:Zn = 1:2), from site to site", "method": "Plane-wave PAW DFT in our DFT code, at the one k-point (¼, ¼, ¼) and at the film's own fixed lattice. r²SCAN found the structures, with the middle of a smooth cutoff at 330 eV in the searches and then at 540 eV. HSE06, DD-PBE0 and HISS are single points at those structures, at 510 eV. DD-PBE0 has 1/ε∞ = 0.302 of exact exchange, by the film's calculated ε∞, and HISS is a double range-separated hybrid. An even number of electrons was relaxed without spin, and then tested for a lower magnetic state in r²SCAN, but in the hybrids only at saddles with a narrow gap. \"HSE06, relaxed\" is no single point, but has each structure converged again in HSE06. At each charge DFT relaxed starting structures about the site, and for a full shell that stayed there a learned potential proposed more. The lowest form at the site was taken, which needn't be the lowest in the cell. Where hops were searched, it then settled, step by step, into any lower minimum that it reaches with its electrons kept, either over less than 0.2 eV or, if that minimum is no hop away, by a way no higher than its lowest hop. Values are for the settled form unless they say otherwise. H was searched throughout one sphere, of radius 3.5 Å about an O, so its forms lie at different places. At +1 it's a hydroxyl. At −1 it was searched as H⁻ on metal, and separately as a hydroxyl beside two electrons that metals trap within 4.2 Å of the H, and a level takes the lower of those in each method unless it says otherwise. That second search mostly began by drawing two metals together as the O between them made way. It had no learned potential, hops or settling, so how fast its form arises is unknown, and charge 0 wasn't started from it. A hop moves an O or H by over 1.5 Å to another site, or changes what an H is bonded to. It keeps any trapped electrons at every minimum and saddle on its way, and in r²SCAN has a barrier back of at least 0.15 eV. Its barrier is r²SCAN's highest saddle over the start, with no zero-point energy or correction for images. Where it has several, those within 0.1 eV of that one were tested too, and some lower ones, as where its prefactor is large. Its rate adds the waiting time over any of them that lengthens the wait by a quarter or more in some method. An untested one may still be the slowest. A rate is along that one way, and counts no time in any minimum but the start. A hop's end may fall further. A single hop may be undone, so these aren't the activation energies of diffusion. Climbing-image nudged elastic bands (NEBs) ran towards the likeliest neighbouring minima. A saddle was sought at each hump, and any that converged was relaxed down both sides, until saddles, or NEBs with no hump, joined the two ends, or a few rounds had run. The lowest hops found are given, with each sort of end in turn. Rates are from harmonic transition-state theory with quantum modes and no thermal expansion, times Skodje and Truhlar's tunnelling factor for a parabolic barrier. A prefactor is one saddle's rate divided by exp(−barrier/kT), so it includes the zero-point energy, which the barrier leaves out. Every method's rate has r²SCAN's prefactor, in which any other mode within 15 cm⁻¹ of zero counts as 15. The modes are the whole cell's, at the lower cutoff. Structures and charges are r²SCAN's. In, Ga and Zn count as bonded to O within 2.65, 2.35 and 2.5 Å, and to H within 2.45, 2.2 and 2.25. A bond to O is broken or made if it passes that by 0.15 Å on both sides. Coordinates are in Å from the O, the vacant site, the H or the middle of two H.", "film's_making": "The film is modelled by 7 cubic, periodic and stoichiometric cells of 156 atoms, with no surface and no hydrogen of their own. A learned potential cooled each from a melt, at 30 K/ps from 1,900 to 700 K, at no pressure. Most compositions were cooled more slowly, but those like this one then tend to crystallise. 1 more of this film's cells was dropped for beginning to crystallise. r²SCAN relaxed the cells to zero pressure, though a cube keeps a shear stress of about 1 GPa, and aged them: it put a vacancy (neutral, and +2) or a proton at each O, or a hydride beside each metal atom, relaxed, undid that and relaxed again, and kept any form that was over 0.04 eV lower with no O–O or metal–metal bond. A wider search can still find lower ones. A sputtered or ALD film isn't made so, and its structure may differ.", "known_errors": "At 34 sites r²SCAN's search was repeated with twice the effort and another seed. Of their 50 lowest barriers, 37 stayed within 0.05 eV. The rest moved by a median of 24%, and three several-fold, mostly as the defect began in another form. At the full cutoff and with opposite finite differences, 12 hops' r²SCAN prefactors moved by 0.08 of a decade (root mean square; 20%), but the harmonic approximation itself wasn't tested. Converged again in cells eight times as large, in r²SCAN at the lower cutoff, 61 barriers moved by 0.10 eV (root mean square; 12% of their mean), and most where the defect rearranges the film widely. Nine more had saddles whose filled level lay over r²SCAN's conduction edge or within 0.3 eV of it, and at least four of those ionised. Even with their electrons kept at the defect, the nine fell by 25% on average (17% in HSE06 at those structures), and two by over 75%. At the same structures, 31 r²SCAN barriers differed in VASP by 0.05 eV (root mean square; 6%). Against the RPA at the same structures, 36 barriers of defects with H were on average 12% lower in r²SCAN, and 7 to 8% in HSE06 and DD-PBE0, while HISS's scattered by 12%. For 24 of bare vacancies, the root mean square difference was 5% in HSE06 and DD-PBE0, 10% in r²SCAN and 14% in HISS. ", "lab_check": "We found no measurement of single hops in a film, or of H⁻'s, so only H⁺'s long-range diffusion was tested. For H⁺ in crystalline In₂O₃, HSE06's diffusivity at 450 °C was 6 times the measured one, within our bar of 30 times, but its activation energy was 44% (0.21 eV) too high, which misses our bar of 25%. In amorphous InGaZnO₄, HSE06's diffusivity (a geometric mean of eight cells) was off from four measured ones by a factor of 12 (from the logarithms' root mean square), within the bar of 30, being about 12 times too low at 100 °C and 19 times too high at 400. Its activation energy was 54% (0.44 eV) over the slope through those four, which misses the bar of 25%, and the other methods' were 46 to 68% over. The search was widened after the first comparison, in which HSE06 had a factor of 14 and 61%. The four are from one study, by way of a later paper's figure, of films rich in H whose ratio we took to be 1:1:1, and don't lie on one line: deuterium's slope up to 200 °C is 0.89 eV, and H's from 300 °C is 1.29. In crystalline ZnO, where we set no bar as measured slopes disagree, HSE06's diffusivity at 300 °C was about 85 times two measured ones, which traps may lower. Models of films' anneals and transistors' drift that were built on like calculations have missed their tests against measurements.", "cell": {"atoms": "Ga24 Zn48 O84", "side_Å": 12.45, "film's_density_g/cm³": 5.14}, "site": "cell 2, site 108, an O that was chosen at random, apart from its cell's others", "charges": [{"charge": "+1", "start": {"hydrogen_is": "a hydroxyl", "hydrogen": [{"nearest_O_Å": 0.968, "next_O_Å": 2.3, "between_those_O_Å": 3.14, "nearest_O's_metals": "Zn at 1.91 Å (4 O), Zn at 2.00 Å (4 O)", "Bader_charge_e": 0.58}]}, "search": "17 relaxations at neighbouring places, 63 NEBs and 74 saddles, after pooling with another search in this cell", "hops": [{"hop": "the proton moves to another O", "saddles_on_the_way": 5, "H_moves_Å": [3.42], "film's_change": {"furthest_move": "Zn by 1.41 Å", "move_over_0.5_Å": "2 Zn, 2 O and 1 Ga", "bonds_broken": "1 Ga–O and 3 Zn–O", "bonds_made": "1 Ga–O and 3 Zn–O"}, "saddle": {"its_unstable_mode_moves_most": "H", "hydrogen": [{"nearest_O_Å": 1.212, "next_O_Å": 1.25, "between_those_O_Å": 2.45, "nearest_O's_metals": "Ga at 1.97 Å (4 O), Zn at 1.98 Å (4 O), Zn at 2.13 Å (5 O)", "Bader_charge_e": 0.62}], "atoms_within_3.5_Å_of_the_moving_H_xyz": "H 0.00 0.00 0.00; O -0.65 -0.20 1.01; O 0.48 0.11 -1.15; Zn -1.06 1.06 -1.74; Zn -0.04 -2.23 0.91; Zn 0.11 1.18 2.22; Ga -2.44 -0.80 0.46; O 2.10 -1.28 0.98; Ga 1.87 0.91 -2.06; O -2.76 0.27 -1.00; O 0.83 2.66 1.12; O -1.85 -2.53 0.25; O -1.36 2.87 -0.99; Ga 3.32 0.07 0.62", "imaginary_wavenumber_cm⁻¹": 887}, "end": {"hydrogen_is": "a hydroxyl", "hydrogen": [{"nearest_O_Å": 0.975, "next_O_Å": 2.01, "between_those_O_Å": 2.9, "nearest_O's_metals": "Ga at 1.89 Å (4 O), Zn at 1.93 Å (4 O)", "Bader_charge_e": 0.62}]}, "end_over_the_start_eV": {"r²SCAN": 0.34, "HSE06": 0.37, "DD-PBE0": 0.39, "HISS": 0.41, "HSE06, relaxed": 0.38}, "barrier_eV": {"r²SCAN": 0.73, "HSE06": 0.78, "DD-PBE0": 0.82, "HISS": 0.92, "HSE06, relaxed": 0.78}, "barrier's_range_across_methods": {"eV": 0.19, "percent_of_their_mean": 24}, "repeats": [{"method": "Exact exchange with RPA correlation in our DFT code, on r²SCAN's orbitals, with a screening cutoff of 200 eV and at the same k-point and structures. The program warns of so coarse a mesh, but in one InGaZnO₄ cell a 2×2×2 one moved a level and two barriers by under 0.01 eV (about 1% of a barrier).", "barrier_eV": 0.81}], "zero-point_change_eV": -0.15, "other_saddles_that_slow_it": [{"over_r²SCAN's_highest_eV": {"r²SCAN": -0.06, "HSE06": -0.06, "DD-PBE0": -0.09, "HISS": -0.14}, "imaginary_wavenumber_cm⁻¹": 52, "zero-point_change_eV": -0.02, "prefactor_THz": {"100 °C": 12.0, "250 °C": 11.0, "400 °C": 9.7}}, {"over_r²SCAN's_highest_eV": {"r²SCAN": -0.09, "HSE06": -0.08, "DD-PBE0": -0.15, "HISS": -0.3}, "imaginary_wavenumber_cm⁻¹": 303, "zero-point_change_eV": 0.0, "prefactor_THz": {"100 °C": 13.0, "250 °C": 14.0, "400 °C": 14.0}}], "rates": {"100 °C": {"prefactor_THz": 1000.0, "log10_of_the_rate_per_second": {"r²SCAN": 3.9, "HSE06": 3.2, "DD-PBE0": 3.0, "HISS": 2.3, "HSE06, relaxed": 3.1}, "range_in_decades": 1.6, "H's_rate_over_D's": 1.3}, "250 °C": {"prefactor_THz": 340.0, "log10_of_the_rate_per_second": {"r²SCAN": 6.4, "HSE06": 5.9, "DD-PBE0": 5.8, "HISS": 5.3, "HSE06, relaxed": 5.9}, "range_in_decades": 1.1, "H's_rate_over_D's": 1.3}, "400 °C": {"prefactor_THz": 180.0, "log10_of_the_rate_per_second": {"r²SCAN": 7.8, "HSE06": 7.4, "DD-PBE0": 7.3, "HISS": 7.0, "HSE06, relaxed": 7.4}, "range_in_decades": 0.8, "H's_rate_over_D's": 1.3}}, "notes": ["Its rates, and H's over D's (in r²SCAN), count the other saddles given too, while the barrier and the prefactor beside them are those of r²SCAN's highest alone. A height over it is from single points at both saddles, as the search left them, with spin tested only at a narrow gap. Relaxed HSE06 takes HSE06's."]}, {"hop": "the proton moves to another O", "saddles_on_the_way": 2, "H_moves_Å": [2.66], "film's_change": {"furthest_move": "O by 1.02 Å", "move_over_0.5_Å": "3 O and 1 Ga", "bonds_broken": "2 Ga–O and 3 Zn–O", "bonds_made": "1 Ga–O and 1 Zn–O"}, "saddle": {"its_unstable_mode_moves_most": "H", "hydrogen": [{"nearest_O_Å": 1.188, "next_O_Å": 1.29, "between_those_O_Å": 2.44, "nearest_O's_metals": "Ga at 1.87 Å (4 O), Zn at 1.95 Å (5 O)", "Bader_charge_e": 0.62}], "atoms_within_3.5_Å_of_the_moving_H_xyz": "H 0.00 0.00 0.00; O -0.63 -0.91 -0.43; O 0.60 1.14 0.04; Zn 1.82 0.49 -1.23; Ga -1.84 0.19 -1.35; Zn -0.17 -2.02 -1.97; O 1.89 -1.34 -1.95; Zn 1.51 2.47 1.05; O 2.25 -1.30 1.68; O -3.08 0.37 -0.05; O -1.73 -1.09 2.44; O -1.43 1.70 -2.31; Zn -2.84 -1.40 0.79", "imaginary_wavenumber_cm⁻¹": 1002}, "end": {"hydrogen_is": "a hydroxyl", "hydrogen": [{"nearest_O_Å": 0.968, "next_O_Å": 2.58, "between_those_O_Å": 2.96, "nearest_O's_metals": "Ga at 1.94 Å (4 O), Zn at 1.98 Å (4 O)", "Bader_charge_e": 0.59}]}, "end_over_the_start_eV": {"r²SCAN": -0.08, "HSE06": -0.1, "DD-PBE0": -0.12, "HISS": -0.22, "HSE06, relaxed": -0.1}, "barrier_eV": {"r²SCAN": 1.02, "HSE06": 1.02, "DD-PBE0": 1.05, "HISS": 1.08, "HSE06, relaxed": 1.02}, "barrier's_range_across_methods": {"eV": 0.07, "percent_of_their_mean": 6}, "zero-point_change_eV": -0.12, "rates": {"100 °C": {"prefactor_THz": 3100.0, "log10_of_the_rate_per_second": {"r²SCAN": 1.8, "HSE06": 1.7, "DD-PBE0": 1.3, "HISS": 0.9, "HSE06, relaxed": 1.7}, "range_in_decades": 0.9, "H's_rate_over_D's": 5.6}, "250 °C": {"prefactor_THz": 800.0, "log10_of_the_rate_per_second": {"r²SCAN": 5.1, "HSE06": 5.1, "DD-PBE0": 4.8, "HISS": 4.5, "HSE06, relaxed": 5.1}, "range_in_decades": 0.6, "H's_rate_over_D's": 3.3}, "400 °C": {"prefactor_THz": 400.0, "log10_of_the_rate_per_second": {"r²SCAN": 7.0, "HSE06": 7.0, "DD-PBE0": 6.7, "HISS": 6.5, "HSE06, relaxed": 7.0}, "range_in_decades": 0.5, "H's_rate_over_D's": 2.6}}}, {"hop": "the proton moves to another O", "saddles_on_the_way": 5, "at_the_highest": "H turns on its O", "H_moves_Å": [4.81], "film's_change": {"furthest_move": "O by 1.02 Å", "move_over_0.5_Å": "2 O, 1 Ga and 2 Zn", "bonds_broken": "1 Ga–O and 2 Zn–O", "bonds_made": "1 Ga–O and 1 Zn–O"}, "saddle": {"its_unstable_mode_moves_most": "H", "hydrogen": [{"nearest_O_Å": 0.966, "next_O_Å": 2.24, "between_those_O_Å": 3.11, "nearest_O's_metals": "Ga at 1.85 Å (4 O), Zn at 2.08 Å (4 O)", "Bader_charge_e": 0.56}], "atoms_within_3.5_Å_of_the_moving_H_xyz": "H 0.00 0.00 0.00; O 0.08 0.30 0.92; Zn 0.42 0.70 -1.99; O 0.87 -1.17 -1.71; Zn -0.63 -1.37 1.94; Ga 0.68 1.99 1.36; Ga 1.33 -2.32 -0.24; O -0.21 -2.70 0.62; O -2.70 1.19 -0.30; O -0.46 2.48 -1.78; Ga -1.70 2.68 -0.39; O 2.89 -1.44 0.26; O 2.49 1.24 -1.82; O -0.54 3.31 0.92; Zn -3.17 0.45 1.38", "imaginary_wavenumber_cm⁻¹": 292}, "end": {"hydrogen_is": "a hydroxyl", "hydrogen": [{"nearest_O_Å": 1.007, "next_O_Å": 1.69, "between_those_O_Å": 2.69, "nearest_O's_metals": "Ga at 1.88 Å (4 O), Zn at 2.27 Å (4 O), Zn at 2.27 Å (5 O)", "Bader_charge_e": 0.61}]}, "end_over_the_start_eV": {"r²SCAN": 0.68, "HSE06": 0.71, "DD-PBE0": 0.7, "HISS": 0.67, "HSE06, relaxed": 0.71}, "barrier_eV": {"r²SCAN": 1.1, "HSE06": 1.16, "DD-PBE0": 1.15, "HISS": 1.1, "HSE06, relaxed": 1.17}, "barrier's_range_across_methods": {"eV": 0.07, "percent_of_their_mean": 6}, "zero-point_change_eV": -0.01, "rates": {"100 °C": {"prefactor_THz": 140.0, "log10_of_the_rate_per_second": {"r²SCAN": -0.6, "HSE06": -1.5, "DD-PBE0": -1.3, "HISS": -0.7, "HSE06, relaxed": -1.6}, "range_in_decades": 1.0, "H's_rate_over_D's": 1.5}, "250 °C": {"prefactor_THz": 160.0, "log10_of_the_rate_per_second": {"r²SCAN": 3.7, "HSE06": 3.0, "DD-PBE0": 3.2, "HISS": 3.6, "HSE06, relaxed": 3.0}, "range_in_decades": 0.7, "H's_rate_over_D's": 1.4}, "400 °C": {"prefactor_THz": 170.0, "log10_of_the_rate_per_second": {"r²SCAN": 6.0, "HSE06": 5.5, "DD-PBE0": 5.7, "HISS": 6.0, "HSE06, relaxed": 5.5}, "range_in_decades": 0.5, "H's_rate_over_D's": 1.4}}}]}, {"charge": "−1", "start": {"hydrogen_is": "H on metal", "hydrogen": [{"nearest_O_Å": 2.409, "its_metals": "Zn at 1.60 Å (3 O), Zn at 1.64 Å (2 O)", "Bader_charge_e": -0.38}]}, "search": "64 relaxations at neighbouring places, 22 NEBs and 27 saddles", "ionising": "It can give electrons to the conduction band, as it becomes a hydroxyl. In r²SCAN the lowest such way found has its top 0.91 eV over the start. That is only an upper bound, and has no rate, since the band lies well over its true edge at this k-point.", "hops": [{"hop": "H moves among the metals", "saddles_on_the_way": 2, "at_the_highest": "a rearrangement on the way", "H_moves_Å": [1.56], "film's_change": {"furthest_move": "O by 1.31 Å", "move_over_0.5_Å": "6 O and 3 Zn", "bonds_broken": "2 Ga–O and 5 Zn–O", "bonds_made": "4 Zn–O"}, "saddle": {"its_unstable_mode_moves_most": "O", "hydrogen": [{"nearest_O_Å": 2.488, "its_metals": "Zn at 1.65 Å (4 O), Zn at 1.70 Å (3 O)", "Bader_charge_e": -0.43}], "moving_O's_metals": "Ga at 1.81 Å (4 O), Zn at 1.82 Å (3 O)", "atoms_within_3.5_Å_of_the_moving_O_xyz": "O 0.00 0.00 0.00; Ga -0.55 1.69 0.35; Zn -0.19 -0.88 -1.58; Zn 2.21 1.48 -0.22; O 1.03 2.42 1.02; H 2.25 0.67 -1.71; O -2.16 1.55 1.18; Zn -2.37 -0.26 1.77; O -0.84 2.80 -1.16; O -1.12 0.07 -3.05; O -0.10 -3.28 -0.33; O 2.86 -1.66 -0.73; O 0.94 -2.14 -2.54", "imaginary_wavenumber_cm⁻¹": 119}, "end": {"hydrogen_is": "H on metal", "hydrogen": [{"nearest_O_Å": 2.559, "its_metals": "Zn at 1.67 Å (3 O), Zn at 1.74 Å (4 O)", "Bader_charge_e": -0.44}]}, "end_over_the_start_eV": {"r²SCAN": 0.24, "HSE06": 0.24, "DD-PBE0": 0.23, "HISS": 0.2, "HSE06, relaxed": 0.24}, "barrier_eV": {"r²SCAN": 0.39, "HSE06": 0.4, "DD-PBE0": 0.39, "HISS": 0.36, "HSE06, relaxed": 0.4}, "barrier's_range_across_methods": {"eV": 0.04, "percent_of_their_mean": 10}, "repeats": [{"method": "Exact exchange with RPA correlation in our DFT code, on r²SCAN's orbitals, with a screening cutoff of 200 eV and at the same k-point and structures. The program warns of so coarse a mesh, but in one InGaZnO₄ cell a 2×2×2 one moved a level and two barriers by under 0.01 eV (about 1% of a barrier).", "barrier_eV": 0.39}], "zero-point_change_eV": -0.02, "rates": {"100 °C": {"prefactor_THz": 4.2, "log10_of_the_rate_per_second": {"r²SCAN": 7.3, "HSE06": 7.2, "DD-PBE0": 7.3, "HISS": 7.7, "HSE06, relaxed": 7.2}, "range_in_decades": 0.5, "H's_rate_over_D's": 1.3}, "250 °C": {"prefactor_THz": 3.7, "log10_of_the_rate_per_second": {"r²SCAN": 8.8, "HSE06": 8.7, "DD-PBE0": 8.8, "HISS": 9.1, "HSE06, relaxed": 8.7}, "range_in_decades": 0.4, "H's_rate_over_D's": 1.1}, "400 °C": {"prefactor_THz": 3.5, "log10_of_the_rate_per_second": {"r²SCAN": 9.6, "HSE06": 9.5, "DD-PBE0": 9.6, "HISS": 9.8, "HSE06, relaxed": 9.5}, "range_in_decades": 0.3, "H's_rate_over_D's": 1.1}}}, {"hop": "from H on metal to a hydroxyl", "saddles_on_the_way": 1, "H_moves_Å": [1.09], "film's_change": {"furthest_move": "O by 0.45 Å", "bonds_broken": "1 Ga–O and 1 Zn–O"}, "saddle": {"its_unstable_mode_moves_most": "H", "hydrogen": [{"nearest_O_Å": 1.33, "next_O_Å": 2.58, "between_those_O_Å": 2.74, "nearest_O's_metals": "Zn at 1.94 Å (4 O), Zn at 1.98 Å (4 O), Ga at 2.01 Å (5 O)", "its_metals": "Zn at 1.75 Å (3 O), Zn at 1.96 Å (2 O)", "Bader_charge_e": 0.09}], "atoms_within_3.5_Å_of_the_moving_H_xyz": "H 0.00 0.00 0.00; O 0.42 0.27 -1.23; Zn 0.65 -1.01 1.28; Zn -1.39 0.14 1.38; Zn -1.31 -0.33 -1.97; Zn 0.58 2.17 -0.83; O 2.19 -1.36 0.07; Ga 2.22 -0.45 -1.77; O -2.18 -1.73 -0.96; O 0.12 -2.97 0.93; O -1.07 2.95 -0.05; O -3.11 0.50 0.72; Ga -1.24 -3.13 -0.33; O -1.17 0.55 3.24", "imaginary_wavenumber_cm⁻¹": 1146}, "end": {"hydrogen_is": "a hydroxyl", "hydrogen": [{"nearest_O_Å": 1.018, "next_O_Å": 2.44, "between_those_O_Å": 2.74, "nearest_O's_metals": "Zn at 1.98 Å (4 O), Zn at 2.03 Å (4 O), Ga at 2.10 Å (5 O)", "Bader_charge_e": 0.47}], "trapped_electrons": {"of_the_highest_filled_level": "Zn with 2 O has 18% (and gains 0.50 e), Zn with 3 O has 17% (and gains 0.55 e)", "closest_of_those_metals": "Zn–Zn at 2.31 Å, against 2.82 in the perfect film"}}, "end_over_the_start_eV": {"r²SCAN": 0.53, "HSE06": 0.54, "DD-PBE0": 0.56, "HISS": 0.64, "HSE06, relaxed": 0.53}, "barrier_eV": {"r²SCAN": 0.76, "HSE06": 0.82, "DD-PBE0": 0.86, "HISS": 0.94, "HSE06, relaxed": 0.82}, "barrier's_range_across_methods": {"eV": 0.18, "percent_of_their_mean": 22}, "zero-point_change_eV": -0.05, "rates": {"100 °C": {"prefactor_THz": 5.3, "log10_of_the_rate_per_second": {"r²SCAN": 2.5, "HSE06": 1.6, "DD-PBE0": 1.1, "HISS": 0.0, "HSE06, relaxed": 1.6}, "range_in_decades": 2.5, "H's_rate_over_D's": 3.3}, "250 °C": {"prefactor_THz": 2.3, "log10_of_the_rate_per_second": {"r²SCAN": 5.0, "HSE06": 4.4, "DD-PBE0": 4.1, "HISS": 3.3, "HSE06, relaxed": 4.4}, "range_in_decades": 1.8, "H's_rate_over_D's": 2.2}, "400 °C": {"prefactor_THz": 1.6, "log10_of_the_rate_per_second": {"r²SCAN": 6.5, "HSE06": 6.0, "DD-PBE0": 5.8, "HISS": 5.1, "HSE06, relaxed": 6.0}, "range_in_decades": 1.4, "H's_rate_over_D's": 1.8}}, "notes": ["At the end, in r²SCAN, the highest filled level lies over the conduction edge or within 0.3 eV of it, so in a larger cell the band may take its electrons."]}]}], "note_on_the_runs": "A run of rough relaxations has up to four, with the time of all and the steps of the longest.", "run_times": ["rough r²SCAN relaxations of a search, in our DFT code, 23 runs (157 atoms): 95 to 1,487 s each on 4 vCPUs (AMD EPYC, Intel Xeon).", "rough r²SCAN bands, with their saddles and descents, in our DFT code, 64 runs (157 atoms): 109 to 8,240 s each on 4 vCPUs (AMD EPYC, Intel Xeon).", "a rough r²SCAN saddle and its descents, in our DFT code, 3 runs (157 atoms): 301 to 1,920 s each on 4 vCPUs (AMD EPYC 9755, Intel Xeon).", "rough r²SCAN bands, with their saddles and descents, in our DFT code, 21 runs (157 atoms): 106 to 1,981 s each on 8 vCPUs (AMD EPYC, AMD EPYC 9755, Intel Xeon).", "r²SCAN saddle search and single point, in our DFT code, 6 runs (157 atoms): 166 to 408 s each on 8 vCPUs (AMD EPYC, AMD EPYC 9755, Intel Xeon).", "single points in HSE06, DD-PBE0, HISS, with the search for lower states, in our DFT code, 10 runs (157 atoms): 38 to 53 s each on one H100.", "HSE06 saddle search and single point, in our DFT code, 5 runs (157 atoms): 23 to 30 s each on one H100.", "r²SCAN relaxation and single point, in our DFT code, 5 runs (157 atoms): 144 to 270 s each on 8 vCPUs (AMD EPYC, Intel Xeon).", "HSE06 relaxation and single point, in our DFT code, 5 runs (157 atoms): 20 to 23 s each on one H100.", "the whole cell's rough r²SCAN force constants, by finite differences, in our DFT code, 9 runs (157 atoms): 142 to 172 s each on one H100.", "single point with r²SCAN, then the RPA, in our DFT code, 4 runs (157 atoms): 73 to 81 s each on one H100.", "single points in r²SCAN, HSE06, DD-PBE0, HISS, with the search for lower states, in our DFT code, 3 runs (157 atoms): 37 to 48 s each on one H100."]}